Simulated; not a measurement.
{"formula": "Cr2NiIr8", "space_group": "C2/m", "property": "magnetic ground state among collinear orders", "method": {"name": "r²SCAN", "program": "dft", "known_error": "On metals of V to Ni other than oxides and halides in our tests, it told rightly whether a magnet has a net moment or is an antiferromagnet in 82 of 96, made strong magnets' net moments 14% too large on average, and gave moments to 13 of 22 that have no magnetic order. Its competing phases and elements may have used any of our builds. Put on one zero, their energies agreed within 0.13 meV per atom in nine of ten, but about one magnetic run in fifty ended in another state."}, "notes": ["The moments are spins alone, and a site's is that within a sphere whose radius is about 0.4 of its atom's shortest bond.", "A label such as Ir2 counts that element's sites, in the structure's order.", "The values with spin–orbit coupling rest on a further run, with no atom moved and the spins started along c. All the others leave it out.", "r²SCAN puts the magnetic metals Cr, Fe and Co too low in energy beside many of their compounds, so one that has been made can seem unstable, most of all where that element is among its competing phases.", "Plain r²SCAN's moments in the antiferromagnetic metals that we tested were about right where the measured ones are large, but 1 to 2 μB too high where those are about 2 μB or less. Plain r²SCAN also gives moments, small or large, to many metals that have no magnetic order."], "caution": "Some of these results are doubtful; see the notes after them.", "structure": {"cell": {"a": 13.659, "b": 3.79, "c": 6.006, "beta": 105.28}, "sites": [["Cr", "4i", 0.2694, 0, 0.3575], ["Ni", "2a", 0, 0, 0], ["Ir", "4i", 0.0934, 0, 0.4554], ["Ir", "4i", 0.1814, 0, 0.9058], ["Ir", "4i", 0.3608, 0, 0.8129], ["Ir", "4i", 0.4543, 0, 0.2707]], "relaxed_in": "r²SCAN", "starting_structure": "a calculated one from the Alexandria database"}, "values": {"magnetic_order": "antiferromagnetic", "kind_of_order_is_decided_in_this_method": true, "net_moment_μB_per_formula_unit": 0.0, "site_moments_μB": {"Cr": [2.29, -2.29], "Ni": [0.16, -0.16], "Ir2": [0.08, -0.08], "Ir3": [0.18, -0.18], "Ir4": [0.03, -0.03]}, "with_spin_orbit": {"sizes_of_spin_moments_μB": {"Cr": 2.28, "Ir": {"from": 0.01, "to": 0.16}}}, "without_it_on_the_same_k_points": {"sizes_of_spin_moments_μB": {"Cr": 2.28, "Ir": {"from": 0.02, "to": 0.18}}}, "list_of_orders": [{"order": "the ground state's order (spins opposed in all of the Cr–Cr pairs at 2.76 Å, all at 4.54 Å and 2/5 at 6.03 Å)", "energy_meV_per_magnetic_atom": -40}, {"order": "spins opposed in all of the Cr–Cr pairs at 2.76 Å, none at 4.54 Å and all at 6.03 Å", "energy_meV_per_magnetic_atom": -40}, {"order": "spins opposed in all of the Cr–Cr pairs at 2.76 Å, all at 4.54 Å and 3/5 at 6.03 Å", "energy_meV_per_magnetic_atom": -37}, {"order": "spins opposed in all of the Cr–Cr pairs at 2.76 Å, none at 4.54 Å and 4/5 at 6.03 Å", "energy_meV_per_magnetic_atom": -26}, {"order": "parallel spins on Cr with Ni opposed", "energy_meV_per_magnetic_atom": 0}]}, "ground_state": {"method": "r²SCAN", "program": "dft", "energy_above_hull_meV_per_atom": 80}, "notes_on_the_results": {"notes": ["By their coarse meshes of k-points, the list's energies can be several meV off.", "Spins are opposed in all of the Cr–Cr pairs at 2.70 Å and in none at 3.79 Å. The spins form alternating (010) layers, 1.9 Å apart.", "This is the lowest state found from 14 collinear starts. The list's distances and energies, per Cr, are from rougher runs with fewer k-points, on the structure relaxed from parallel spins. With the two compared states relaxed and with the full k-points, this state lies 52 meV per Cr below the state whose large Cr spins are parallel. The list leaves out further states, from −4.4 up."]}}